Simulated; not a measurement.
{"formula": "Ag2InCl5", "space_group": "Cm", "property": "spin–orbit splittings at the band edges", "method": {"name": "r²SCAN with spin–orbit coupling", "program": "dft", "known_error": "In our tests on 11 semiconductors with no atom heavier than tellurium, r²SCAN's split-off energies were typically 5% under the measured ones (in Carrier and Wei, arXiv:cond-mat/0403409), while its gaps are usually too narrow, and its spin splittings have had only one test against measurement (Sakano et al., arXiv:1205.3005)."}, "notes": ["The bands, and so the gap, were made self-consistent with spin–orbit coupling, with no atom moved.", "Coordinates of k are in the reciprocal axes of the conventional cell.", "The remaining notes are on the crystal's structure and ground state.", "r²SCAN+rVV10 puts Cu's and Ag's filled d levels too high, so such a compound's gap is typically 1 to 2 eV too narrow, and can close."], "caution": "The crystal's structure or ground state is in some doubt; see the notes after the results.", "structure": {"cell": {"a": 10.445, "b": 8.67, "c": 5.688, "beta": 127.05}, "sites": [["Ag", "4b", 0, 0.2206, 0], ["In", "2a", 0.1985, 0, 0.7912], ["Cl", "2a", 0.2065, 0, 0.362], ["Cl", "2a", 0.4952, 0, 1.1638], ["Cl", "2a", 0.9115, 0, 0.5747], ["Cl", "4b", 0.2028, 0.2828, 0.8509]], "relaxed_in": "r²SCAN+rVV10", "starting_structure": "a calculated one from the Alexandria database"}, "values": {"r²SCAN_gap_without_the_coupling_eV": 1.95, "r²SCAN_gap_with_the_coupling_eV": 1.93, "valence_top_at": "near k = (0.03, 0, −0.03)", "conduction_bottom_at": "Γ", "valence_spin_splitting_meV": 5, "valence_spin_splitting_coefficient_α_eV_Å": 0.1, "conduction_spin_splitting_meV": 0, "conduction_spin_splitting_coefficient_α_eV_Å": "under 0.05"}, "ground_state": {"method": "r²SCAN+rVV10", "program": "dft", "energy_above_hull_meV_per_atom": 85, "magnetic_order": "none"}, "notes_on_the_results": {"notes": ["Without the coupling, neither edge is a threefold level that lies clear of the other bands, so no split-off energy is given.", "Spins at the valence edge: the band's two branches lie 5.1 meV apart. The edge lies 0.037 Å⁻¹ from Γ, where time reversal makes them meet, and 1.2 meV higher than the band there. Near Γ they part by 2αk, with a linear coefficient α of 0.10 eV Å along [3 0 −1], 0.06 along [0 1 0], and next to nothing at right angles to both. The spins mix Rashba's pattern with Dresselhaus's. Their component along any one axis makes up at most 77% of their squared length, with each direction of k weighted by its splitting squared. Rashba's pattern makes up 69% of the spins' squared length, with the same weights.", "Spins at the conduction edge: the band's two branches lie within 1 meV of each other. Near Γ they have no splitting that is linear in k, or one with a coefficient under 0.05 eV Å. The fit gives about 0.013, which is too small to be resolved here.", "The remaining notes are on the crystal's structure and ground state.", "The crystal's relaxation moved far from the starting structure."]}, "run_times": {"this_property": ["r²SCAN single point, 2 runs (8 atoms): 8 s (45 k-points) and 23 s (180 k-points) on 4 vCPUs (Intel Xeon).", "r²SCAN single point with band energies, 2 runs (8 atoms, 45 k-points): 11 s (bands at 5 k-points) and 20 s (bands at 105 k-points) on 4 vCPUs (Intel Xeon).", "r²SCAN+SOC single point with band energies (8 atoms, 45 k-points, with a search for the band edges over many further k-points): 18 s on 16 vCPUs (Intel Xeon).", "Together these used 8.9 vCPU-minutes."]}}